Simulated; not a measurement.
{"formula": "Zr5TiZn3", "space_group": "P6_3/mcm", "property": "altermagnetism and spin splitting", "method": {"name": "r²SCAN", "program": "dft", "known_error": "Its classing of a given order agreed with a second analysis for all 137 antiferromagnets in our tests, and r²SCAN overstated the largest splitting by 40% in the one metal that we set against photoemission (Yang et al., arXiv:2405.12575)."}, "notes": ["These values belong to the calculated collinear order, which may well not be the real one, and another order would have others.", "The remaining notes are on the crystal's structure and ground state.", "r²SCAN can give a metal moments that are too large, or that the real one lacks, and can choose the wrong order."], "values": {"is_altermagnet": true, "largest_spin_moment_within_a_sphere_μB": 1.32, "wave_type": "g", "mean_splitting_in_the_top_1_eV_of_filled_states_eV": 0.02, "mean_splitting_in_the_bottom_1_eV_of_empty_states_eV": 0.019, "largest_splitting_in_those_filled_states_eV": 0.2, "largest_spin_polarisation_of_a_current_percent": 0, "is_clearly_below_other_sorts_of_order": null, "best_other_order_less_best_altermagnet_meV_per_magnetic_atom": 4.8}, "structure": {"cell": {"a": 8.292, "c": 5.916}, "sites": [["Zr", "4d", "1/3", "2/3", 0], ["Zr", "6g", 0.3198, 0, 0.25], ["Ti", "2b", 0, 0, 0], ["Zn", "6g", 0.6605, 0, 0.25]], "relaxed_in": "r²SCAN", "starting_structure": "a calculated one from the Alexandria database"}, "ground_state": {"method": "r²SCAN", "program": "dft", "energy_above_hull_meV_per_atom": 41, "magnetic_order": "antiferromagnetic"}, "notes_on_the_results": {"notes": ["In the calculated order, spins are opposed in all of the Ti–Ti pairs at 2.96 Å. The real crystal's pattern can be another.", "It is an altermagnet, of g-wave type. No translation or inversion takes one spin's atoms to the other's, but a sixfold rotoinversion does. So the two spins' bands are split, with a sign that changes across four surfaces through Γ. Of the orders that were searched, the best that isn't an altermagnet lies 4.8 meV per Ti higher. An order that alternates from cell to cell is no altermagnet. For each of the 3 distinct ways to double the cell, the one that is most like this order was also run, with no atom moved from this order's own relaxed structure. The lowest of those, which alternates across the (100) planes, lies 23 meV per Ti higher. The energy that is given for the best other order counts the lowest of the doubled cells too.", "The splittings leave out spin–orbit coupling, and are between each band and the same band of the other spin at its k-point. A mean splitting is over a mesh of 251 k-points that is skewed to keep off the planes where symmetry allows no splitting. The largest splitting found in the top 1 eV of the filled states is 0.20 eV, between −0.45 and −0.25 eV from the Fermi level, at a point near k = (0.34, 0.31, 0.14). Bands are paired in order of energy, which understates a splitting where they cross. By its symmetry, a current is unpolarised in every direction. Here k is in the reciprocal axes of the conventional cell."]}, "run_times": {"this_property": ["r²SCAN single point with band energies (18 atoms, 324 k-points, bands at 125 k-points, spin-polarised): 1.9 min on 16 vCPUs (Intel Xeon).", "r²SCAN single point, 4 runs (spin-polarised): from 71 s (18 atoms, 288 k-points) to 8.6 min (36 atoms, 144 k-points) on 16 vCPUs (Intel Xeon), summing to 21 min.", "Together these used 6.1 vCPU-hours."]}}